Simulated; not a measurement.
{"material": "amorphous Ba₀.₉Lu₀.₁O₁.₀₅ on 4H-SiC", "family": "amorphous insulators on GaN and silicon carbide", "design": {"channel": "4H-SiC", "host": "Ba", "guest": "Lu", "share": 0.1, "nitrogen": 0}, "what": "one cell of amorphous Ba₀.₉Lu₀.₁O₁.₀₅", "formula": "Ba40Lu4O46", "method": "Quenched from the melt with the learned potential PET-MAD, which also gave the vibrations, and relaxed with its cell in r²SCAN (our DFT code). The gap with vibrations is from one snapshot, so its difference from the gap at rest is noisy. A gap is at Γ. It passes over one filled level for every 20 anions, and up to as many empty ones that are spread over fewer than ten atoms. The optical permittivity is from r²SCAN in VASP.", "check_against_measurements": {"summary": "Barriers for holes were compared with 18 photoemission values from three groups, mostly of simple oxides on GaN. A change of insulator within one group's values was 0.63 eV off, against 1.03 eV for predicting no change, but among the metal oxides alone it was hardly better than predicting no change. Barriers for electrons failed the same check (1.6 eV off, no better than no change), and oxynitrides, the interface's own dipole and the other properties are unchecked.", "properties": {"barrier for holes": {"bar": "missed, with an error in a change of 0.63 eV, where 0.5 was allowed and predicting no change gives 1.03", "least_change_taken_as_resolved": "0.65 eV"}}, "failed": {"barrier for electrons": "an error in a change of 1.63 eV, against a bar of 0.50 and 1.60 for predicting no change"}}, "known_limit": "Against 12 measured cases on GaN and SiC, ten of this method's conduction edges were within about 0.8 eV, as often high as low. MgO's was about 3 eV too low, and that of an oxide of Al and Ti 1.5 eV too high. So a change in the barrier for electrons between insulators was no better than predicting none.", "caveats": ["By our own rule, a cell is partly crystallised if its cations' strongest Bragg peak is over half a perfect crystal's. Glassy ones have 0.15 to 0.4 of it, and some lie between.", "The hybrid's gaps of these glasses can miss those of real films by about 2 eV either way. Silica's is 9.9 eV against a measured 8.9 (Afanas'ev and Stesmans, 2000), and MgO's barriers on GaN are 2.3 eV for holes and 0.1 for electrons, against a measured 1.2 and 2.8 (Supardan and colleagues, 2019)."], "quench_ps": 13.8, "partly_crystallised": false, "gap_ev": {"r2scan": 1.691, "hse06": 2.522, "dielectric_dependent_pbe0": 3.501, "dielectric_dependent_pbe0_with_vibrations": 3.567}, "cations": {"Ba": {"anions_around": 4.725, "median_bond_angstrom": 2.639}, "Lu": {"anions_around": 4.75, "median_bond_angstrom": 2.176}}, "largest_force_left_ev_angstrom": 0.023, "structure_from_learned_potential": {"lattice_angstrom": [[13.052, 0.0, 0.0], [0.0, 13.052, 0.0], [0.0, 0.0, 13.052]], "sites_fractional": [["Ba", 0.915, 0.8079, 0.0224], ["Ba", 0.119, 0.7775, 0.7394], ["Ba", 0.2261, 0.8974, 0.9582], ["Ba", 0.0552, 0.4121, 0.4477], ["Ba", 0.597, 0.3086, 0.0739], ["Ba", 0.4385, 0.0808, 0.9381], ["Ba", 0.4096, 0.6295, 0.9258], ["Ba", 0.5107, 0.1897, 0.2972], ["O", 0.6161, 0.396, 0.6475], ["Ba", 0.2537, 0.3087, 0.9124], ["O", 0.8664, 0.7947, 0.2765], ["O", 0.4389, 0.5081, 0.4542], ["Ba", 0.9664, 0.2606, 0.7047], ["Ba", 0.4668, 0.8352, 0.1173], ["O", 0.6814, 0.6267, 0.5494], ["O", 0.5975, 0.1727, 0.6966], ["O", 0.7292, 0.3457, 0.4409], ["Ba", 0.265, 0.1557, 0.1396], ["O", 0.1446, 0.5071, 0.2847], ["Ba", 0.2078, 0.5161, 0.7275], ["Ba", 0.1676, 0.6126, 0.0494], ["O", 0.3689, 0.1849, 0.7862], ["Ba", 0.8028, 0.4742, 0.5557], ["O", 0.3547, 0.7905, 0.3877], ["O", 0.5341, 0.1956, 0.4845], ["Ba", 0.1902, 0.1, 0.7274], ["Ba", 0.6071, 0.4832, 0.369], ["O", 0.9158, 0.5647, 0.4367], ["Ba", 0.6271, 0.8687, 0.8808], ["Ba", 0.4975, 0.5411, 0.6451], ["O", 0.2195, 0.6848, 0.8725], ["Ba", 0.9325, 0.4043, 0.9371], ["O", 0.8525, 0.2324, 0.8825], ["Ba", 0.9367, 0.0583, 0.5372], ["O", 0.6191, 0.1793, 0.9163], ["O", 0.0261, 0.2841, 0.2792], ["Ba", 0.7326, 0.6594, 0.7427], ["Ba", 0.7428, 0.0771, 0.0403], ["O", 0.4204, 0.232, 0.0558], ["Ba", 0.0065, 0.088, 0.9398], ["O", 0.3785, 0.4693, 0.8028], ["O", 0.2429, 0.9218, 0.7399], ["O", 0.2132, 0.4459, 0.5479], ["O", 0.8558, 0.0482, 0.3614], ["O", 0.639, 0.9122, 0.0676], ["O", 0.9812, 0.4858, 0.1027], ["O", 0.3178, 0.2644, 0.3214], ["O", 0.865, 0.8753, 0.6216], ["O", 0.6677, 0.866, 0.4273], ["O", 0.2077, 0.3625, 0.0932], ["Ba", 0.271, 0.608, 0.4441], ["Ba", 0.4421, 0.084, 0.6264], ["O", 0.4252, 0.8524, 0.928], ["Ba", 0.1577, 0.1572, 0.3973], ["O", 0.3451, 0.6636, 0.1075], ["O", 0.7925, 0.1899, 0.6307], ["Lu", 0.656, 0.2614, 0.5673], ["Ba", 0.8297, 0.7507, 0.4673], ["Ba", 0.24, 0.8308, 0.2394], ["O", 0.325, 0.9661, 0.1235], ["O", 0.7501, 0.0034, 0.8019], ["Ba", 0.2573, 0.903, 0.5121], ["Lu", 0.8883, 0.921, 0.7739], ["Lu", 0.731, 0.1601, 0.7925], ["O", 0.0831, 0.3768, 0.8321], ["O", 0.2, 0.1103, 0.9538], ["O", 0.082, 0.7598, 0.1337], ["O", 0.6823, 0.1803, 0.1902], ["O", 0.9135, 0.9914, 0.0785], ["O", 0.0171, 0.8881, 0.8781], ["Ba", 0.347, 0.4322, 0.2196], ["Ba", 0.9656, 0.6261, 0.2517], ["O", 0.9816, 0.0636, 0.7383], ["Lu", 0.0847, 0.3965, 0.1861], ["O", 0.8085, 0.7925, 0.8503], ["Ba", 0.7262, 0.9333, 0.2643], ["Ba", 0.9877, 0.9442, 0.253], ["Ba", 0.8348, 0.2319, 0.3123], ["Ba", 0.6845, 0.9796, 0.5837], ["Ba", 0.3557, 0.3236, 0.5029], ["O", 0.0297, 0.2289, 0.5287], ["O", 0.5595, 0.6785, 0.7927], ["O", 0.514, 0.8982, 0.6183], ["O", 0.5307, 0.3773, 0.24], ["Ba", 0.5258, 0.7624, 0.4777], ["O", 0.2671, 0.1026, 0.5466], ["O", 0.1444, 0.9597, 0.3689], ["Ba", 0.5115, 0.3112, 0.8037], ["Ba", 0.3952, 0.7996, 0.7346], ["O", 0.2618, 0.6956, 0.6194]]}, "structure_after_r2scan": {"lattice_angstrom": [[13.256, -0.281, -0.08], [-0.281, 12.536, -0.015], [-0.08, -0.015, 13.381]], "sites_fractional": [["Ba", 0.9242, 0.8084, 0.0266], ["Ba", 0.115, 0.7723, 0.7429], ["Ba", 0.2197, 0.9013, 0.9572], ["Ba", 0.0509, 0.4131, 0.4372], ["Ba", 0.5971, 0.3152, 0.0814], ["Ba", 0.4404, 0.0763, 0.9424], ["Ba", 0.4169, 0.6232, 0.9184], ["Ba", 0.5152, 0.1988, 0.3118], ["O", 0.6435, 0.397, 0.667], ["Ba", 0.2601, 0.3091, 0.9146], ["O", 0.8666, 0.797, 0.2698], ["O", 0.4448, 0.5272, 0.4619], ["Ba", 0.9668, 0.2566, 0.6985], ["Ba", 0.4586, 0.8275, 0.1145], ["O", 0.6921, 0.6168, 0.5374], ["O", 0.5948, 0.1601, 0.7052], ["O", 0.7216, 0.3425, 0.4488], ["Ba", 0.2711, 0.1638, 0.1405], ["O", 0.1453, 0.5118, 0.2796], ["Ba", 0.2158, 0.5094, 0.7185], ["Ba", 0.1745, 0.6076, 0.044], ["O", 0.3695, 0.1817, 0.7939], ["Ba", 0.8136, 0.4701, 0.5543], ["O", 0.3467, 0.7954, 0.3839], ["O", 0.5203, 0.2113, 0.4997], ["Ba", 0.1882, 0.1011, 0.732], ["Ba", 0.6102, 0.4916, 0.3786], ["O", 0.9194, 0.5664, 0.4283], ["Ba", 0.6368, 0.8515, 0.8997], ["Ba", 0.5186, 0.539, 0.645], ["O", 0.2247, 0.6763, 0.8662], ["Ba", 0.9422, 0.4188, 0.925], ["O", 0.8589, 0.2459, 0.8694], ["Ba", 0.911, 0.0551, 0.535], ["O", 0.6266, 0.181, 0.9235], ["O", 0.0278, 0.2746, 0.2712], ["Ba", 0.7459, 0.6667, 0.7294], ["Ba", 0.7399, 0.0758, 0.0491], ["O", 0.4199, 0.2491, 0.0436], ["Ba", 0.0048, 0.0997, 0.937], ["O", 0.3892, 0.4707, 0.7892], ["O", 0.2441, 0.9202, 0.7404], ["O", 0.206, 0.4381, 0.5415], ["O", 0.857, 0.0506, 0.3523], ["O", 0.6351, 0.9023, 0.0827], ["O", 0.9861, 0.4863, 0.0974], ["O", 0.3198, 0.2561, 0.3176], ["O", 0.8419, 0.8483, 0.6431], ["O", 0.6703, 0.8705, 0.4386], ["O", 0.2078, 0.368, 0.0901], ["Ba", 0.2672, 0.6065, 0.4441], ["Ba", 0.4309, 0.0858, 0.6315], ["O", 0.4339, 0.8476, 0.9271], ["Ba", 0.1487, 0.1585, 0.4005], ["O", 0.3611, 0.6305, 0.0977], ["O", 0.7851, 0.1725, 0.6338], ["Lu", 0.6543, 0.2576, 0.5795], ["Ba", 0.8281, 0.7516, 0.4624], ["Ba", 0.2335, 0.8465, 0.2427], ["O", 0.3278, 0.969, 0.1168], ["O", 0.7583, 0.9991, 0.8213], ["Ba", 0.2535, 0.9013, 0.5156], ["Lu", 0.8895, 0.9166, 0.782], ["Lu", 0.7308, 0.1594, 0.7994], ["O", 0.0862, 0.3786, 0.8229], ["O", 0.1962, 0.1114, 0.9536], ["O", 0.0933, 0.7653, 0.123], ["O", 0.6783, 0.1824, 0.196], ["O", 0.9147, 0.0018, 0.0733], ["O", 0.0226, 0.8922, 0.8812], ["Ba", 0.3537, 0.4471, 0.21], ["Ba", 0.9737, 0.6325, 0.2485], ["O", 0.9831, 0.0589, 0.7299], ["Lu", 0.0862, 0.3948, 0.1811], ["O", 0.8192, 0.7767, 0.8632], ["Ba", 0.7208, 0.93, 0.2704], ["Ba", 0.984, 0.9616, 0.2485], ["Ba", 0.8344, 0.24, 0.3157], ["Ba", 0.6691, 0.961, 0.609], ["Ba", 0.35, 0.3209, 0.4959], ["O", 0.9994, 0.2317, 0.5129], ["O", 0.5734, 0.6854, 0.7843], ["O", 0.4865, 0.8913, 0.6036], ["O", 0.5327, 0.3872, 0.2411], ["Ba", 0.5135, 0.7608, 0.4647], ["O", 0.257, 0.1171, 0.5526], ["O", 0.1405, 0.9571, 0.3675], ["Ba", 0.5163, 0.3104, 0.8103], ["Ba", 0.3869, 0.7941, 0.7357], ["O", 0.2415, 0.7031, 0.6119]]}, "run_times": ["r²SCAN and HSE06 on the channel's crystal in our DFT code (8 atoms): 8 s on 16 vCPUs (Intel Xeon).", "melt, quench and vibrations of the glass with PET-MAD, 6 runs (90 atoms): 1,309 to 1,604 s each on 4 vCPUs (AMD EPYC).", "r²SCAN relaxation of the glass in our DFT code, 6 runs (90 atoms): 301 to 1,963 s each on 16 vCPUs (AMD EPYC, Intel Xeon).", "levels of the glass in our DFT code, once with HSE06 and twice with dielectric-dependent PBE0, 6 runs (90 atoms): 269 to 871 s each on 16 vCPUs (AMD EPYC, Intel Xeon).", "melt and quench of the insulator on the channel with PET-MAD, 10 runs (264 atoms): 1,181 to 5,324 s each on 16 vCPUs (AMD EPYC).", "r²SCAN relaxation of the stack in our DFT code, 10 runs (360 atoms): 387 to 1,243 s each on 16 vCPUs (AMD EPYC, Intel Xeon)."]}